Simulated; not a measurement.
{"series": "Hf0.5Zr0.5O2 with 2n Al on cation sites, n Ce on cation sites and n anion vacancies, in a cell of 32 formula units, stress-free", "what_changes": "the number n", "about": "These values are gathered from the members' own records, and the series may have further members that aren't given here. A pair of members is compared in the methods that have both. The methods disagree on it if two put it in opposite orders, each by more than any stated margin, and it's otherwise too close to tell if one is within that margin. Signs are counted likewise. A percentage is null where the mean size is within the margin. Agreement between methods doesn't show that they're right.", "quantities": [{"quantity": "the monoclinic (P2₁/c) phase's energy over the polar phase's, in meV per formula unit", "methods_and_checks": ["DFT, from structures that the learned potential PET-MAD proposed. Each semilocal functional has its own relaxations, and any other method is a single point on those of r²SCAN+rVV10. The nearest checks against measurements follow, for r²SCAN+rVV10. The tetragonal phase's energy over the monoclinic's at 0 K, against the heats of that change in hot HfO2 and ZrO2: 28% too high on 2 values (mark 30%); the change is 98% off. This missed our marks. Whether the dopants with which one lab found a high remanent polarisation (Y, La, Sr, Ba, Nd, Sm and Er) favour polar over monoclinic HfO2, at 6.25%, more than those with a low one (Al, Ga, In, Mg, Co and Ni): 42 of 42 pairs go the right way. This met our marks. The order within either group wasn't tested. Which way HfO2's phases move with more Y, Sr, Ba, Mg or Ce, against experiment: 5 of 6 go the right way. This met our marks. The wrong one is Mg's."], "members": [{"member": "n = 0 (Hf16Zr16O64)", "r²SCAN+rVV10": -38.9, "r²SCAN": -55.7, "PBEsol": -56.4, "LDA": -44.2, "HSE06": -65.6}, {"member": "n = 1 (Zr15Hf14Al2CeO63)", "r²SCAN+rVV10": -28.3, "r²SCAN": -43.8, "PBEsol": -46.3, "LDA": -34.5, "HSE06": -58.1}, {"member": "n = 2 (Hf13Zr13Al4Ce2O62)", "r²SCAN": -53.0, "PBEsol": -48.9, "LDA": -37.0, "HSE06": -62.9}]}, {"quantity": "the tetragonal (P4₂/nmc) phase's energy over the polar phase's, in meV per formula unit", "methods_and_checks": ["DFT, from structures that the learned potential PET-MAD proposed. Each semilocal functional has its own relaxations, and any other method is a single point on those of r²SCAN+rVV10. The nearest checks against measurements follow, for r²SCAN+rVV10. The tetragonal phase's energy over the monoclinic's at 0 K, against the heats of that change in hot HfO2 and ZrO2: 28% too high on 2 values (mark 30%); the change is 98% off. This missed our marks. Whether the dopants with which one lab found a high remanent polarisation (Y, La, Sr, Ba, Nd, Sm and Er) favour polar over monoclinic HfO2, at 6.25%, more than those with a low one (Al, Ga, In, Mg, Co and Ni): 42 of 42 pairs go the right way. This met our marks. The order within either group wasn't tested. Which way HfO2's phases move with more Y, Sr, Ba, Mg or Ce, against experiment: 5 of 6 go the right way. This met our marks. The wrong one is Mg's."], "members": [{"member": "n = 0 (Hf16Zr16O64)", "r²SCAN+rVV10": 53.9, "r²SCAN": 56.4, "PBEsol": 50.5, "LDA": 39.2, "HSE06": 54.2}, {"member": "n = 1 (Zr15Hf14Al2CeO63)", "note": "Its own record lists a doubt. The cell that is listed as tetragonal is so only on average. It has distorted with the cell's own period, and only 55% of the Hf and Zr that could have eight bonds keep them. An undistorted tetragonal phase would lie higher.", "r²SCAN+rVV10": -16.7, "r²SCAN": -18.6, "PBEsol": -14.8, "LDA": -20.8, "HSE06": -24.1}, {"member": "n = 2 (Hf13Zr13Al4Ce2O62)", "note": "Its own record lists a doubt. The cell that is listed as tetragonal is so only on average. It has distorted with the cell's own period, and only 46% of the Hf and Zr that could have eight bonds keep them. An undistorted tetragonal phase would lie higher.", "r²SCAN": -54.8, "PBEsol": -49.0, "LDA": -53.9, "HSE06": -60.7}]}, {"quantity": "the polar phase's gap, in eV", "methods_and_checks": ["DFT, from structures that the learned potential PET-MAD proposed. Each semilocal functional has its own relaxations, and any other method is a single point on those of r²SCAN+rVV10. The gap counts a defect's level. The nearest checks against measurements follow. The HSE06 gap, against a film of Hf0.5Zr0.5O2: 6% too high on 1 value (mark 10%). This met our marks."], "members": [{"member": "n = 0 (Hf16Zr16O64)", "r²SCAN+rVV10": 4.58, "r²SCAN": 4.58, "PBEsol": 4.03, "LDA": 4.05, "HSE06": 5.72}, {"member": "n = 1 (Zr15Hf14Al2CeO63)", "r²SCAN+rVV10": 1.98, "r²SCAN": 1.96, "PBEsol": 1.75, "LDA": 1.77, "HSE06": 3.48}, {"member": "n = 2 (Hf13Zr13Al4Ce2O62)", "r²SCAN+rVV10": 1.88, "r²SCAN": 1.89, "PBEsol": 1.67, "LDA": 1.69, "HSE06": 3.4}], "agreement": {"margin": 0.03, "all methods": {"on_each_member's_sign": {"agree": 3, "disagree": 0}, "on_each_pair's_order": {"agree": 3, "disagree": 0}}, "r²SCAN against r²SCAN+rVV10": {"on_each_member's_sign": {"agree": 3, "disagree": 0}, "on_each_pair's_order": {"agree": 3, "disagree": 0}, "mean_difference": -0.00333, "mean_absolute_difference_as_percent_of_the_mean_size": 0.4, "mean_absolute_difference_in_changes_between_members_as_percent_of_their_mean_size": 1.1}, "PBEsol against r²SCAN+rVV10": {"on_each_member's_sign": {"agree": 3, "disagree": 0}, "on_each_pair's_order": {"agree": 3, "disagree": 0}, "mean_difference": -0.33, "mean_absolute_difference_as_percent_of_the_mean_size": 11.7, "mean_absolute_difference_in_changes_between_members_as_percent_of_their_mean_size": 12.6}, "LDA against r²SCAN+rVV10": {"on_each_member's_sign": {"agree": 3, "disagree": 0}, "on_each_pair's_order": {"agree": 3, "disagree": 0}, "mean_difference": -0.31, "mean_absolute_difference_as_percent_of_the_mean_size": 11.0, "mean_absolute_difference_in_changes_between_members_as_percent_of_their_mean_size": 12.6}, "HSE06 against r²SCAN+rVV10": {"on_each_member's_sign": {"agree": 3, "disagree": 0}, "on_each_pair's_order": {"agree": 3, "disagree": 0}, "mean_difference": 1.39, "mean_absolute_difference_as_percent_of_the_mean_size": 49.3, "mean_absolute_difference_in_changes_between_members_as_percent_of_their_mean_size": 14.1}}}, {"quantity": "the barrier to uniform reversal by the tetragonal structure, in meV per formula unit", "methods_and_checks": ["DFT, from structures that the learned potential PET-MAD proposed. Each semilocal functional has its own relaxations, and any other method is a single point on those of r²SCAN+rVV10. A barrier is its top over the starting state, so it leaves out the larger climb from any lower structure on the way. Barriers have no measured values. The nearest checks against measurements follow, for r²SCAN+rVV10. The steepest slope of a uniform reversal's energy against its polarisation, on the route where it's least, against the coercive fields along c of (111) HfO2 films with Ce, Y or Zr: 7.7 times as large on 5 values (mark 50%). This missed our marks. Films switch by nuclei and moving walls."], "members": [{"member": "n = 0 (Hf16Zr16O64)", "r²SCAN+rVV10": 62.2, "r²SCAN": 61.1, "PBEsol": 59.2, "LDA": 56.9, "HSE06": 59.4}, {"member": "n = 1 (Zr15Hf14Al2CeO63)", "r²SCAN+rVV10": 34.9, "r²SCAN": 29.7, "PBEsol": 33.4, "LDA": 39.8, "HSE06": 26.9}, {"member": "n = 2 (Hf13Zr13Al4Ce2O62)", "note": "No value, as the reversed state relaxed to a structure nearer to the tetragonal phase."}], "agreement": {"margin": 2.0, "all methods": {"on_each_member's_sign": {"agree": 2, "disagree": 0}, "on_each_pair's_order": {"agree": 1, "disagree": 0}}, "r²SCAN against r²SCAN+rVV10": {"on_each_member's_sign": {"agree": 2, "disagree": 0}, "on_each_pair's_order": {"agree": 1, "disagree": 0}, "mean_difference": -3.15, "mean_absolute_difference_as_percent_of_the_mean_size": 6.5, "mean_absolute_difference_in_changes_between_members_as_percent_of_their_mean_size": 15.0}, "PBEsol against r²SCAN+rVV10": {"on_each_member's_sign": {"agree": 2, "disagree": 0}, "on_each_pair's_order": {"agree": 1, "disagree": 0}, "mean_difference": -2.25, "mean_absolute_difference_as_percent_of_the_mean_size": 4.6, "mean_absolute_difference_in_changes_between_members_as_percent_of_their_mean_size": 5.5}, "LDA against r²SCAN+rVV10": {"on_each_member's_sign": {"agree": 2, "disagree": 0}, "on_each_pair's_order": {"agree": 1, "disagree": 0}, "mean_difference": -0.2, "mean_absolute_difference_as_percent_of_the_mean_size": 10.5, "mean_absolute_difference_in_changes_between_members_as_percent_of_their_mean_size": 37.4}, "HSE06 against r²SCAN+rVV10": {"on_each_member's_sign": {"agree": 2, "disagree": 0}, "on_each_pair's_order": {"agree": 1, "disagree": 0}, "mean_difference": -5.4, "mean_absolute_difference_as_percent_of_the_mean_size": 11.1, "mean_absolute_difference_in_changes_between_members_as_percent_of_their_mean_size": 19.0}}}, {"quantity": "the barrier to uniform reversal across the cation planes, in meV per formula unit", "methods_and_checks": ["DFT, from structures that the learned potential PET-MAD proposed. Each semilocal functional has its own relaxations, and any other method is a single point on those of r²SCAN+rVV10. A barrier is its top over the starting state, so it leaves out the larger climb from any lower structure on the way. Barriers have no measured values. The nearest checks against measurements follow, for r²SCAN+rVV10. The steepest slope of a uniform reversal's energy against its polarisation, on the route where it's least, against the coercive fields along c of (111) HfO2 films with Ce, Y or Zr: 7.7 times as large on 5 values (mark 50%). This missed our marks. Films switch by nuclei and moving walls."], "members": [{"member": "n = 0 (Hf16Zr16O64)", "r²SCAN+rVV10": 148.2, "r²SCAN": 161.8, "PBEsol": 152.4, "LDA": 148.3, "HSE06": 181.5}, {"member": "n = 1 (Zr15Hf14Al2CeO63)", "r²SCAN+rVV10": 146.5, "r²SCAN": 161.9, "PBEsol": 145.8, "LDA": 137.6, "HSE06": 178.4}, {"member": "n = 2 (Hf13Zr13Al4Ce2O62)", "note": "Its own record lists a doubt. In r²SCAN, the reversed state of the route across the cation planes distorted past our own limits for counting it as that phase, or changed its variant.", "r²SCAN+rVV10": 159.2, "PBEsol": 160.4, "LDA": 153.0, "HSE06": 195.4}], "agreement": {"margin": 2.0, "all methods": {"on_each_member's_sign": {"agree": 3, "disagree": 0}, "on_each_pair's_order": {"agree": 2, "disagree": 0, "too_close_to_tell": 1}}, "PBEsol against r²SCAN+rVV10": {"on_each_member's_sign": {"agree": 3, "disagree": 0}, "on_each_pair's_order": {"agree": 2, "disagree": 0, "too_close_to_tell": 1}, "mean_difference": 1.57, "mean_absolute_difference_as_percent_of_the_mean_size": 1.3, "mean_absolute_difference_in_changes_between_members_as_percent_of_their_mean_size": 38.6}, "LDA against r²SCAN+rVV10": {"on_each_member's_sign": {"agree": 3, "disagree": 0}, "on_each_pair's_order": {"agree": 2, "disagree": 0, "too_close_to_tell": 1}, "mean_difference": -5.0, "mean_absolute_difference_as_percent_of_the_mean_size": 3.3, "mean_absolute_difference_in_changes_between_members_as_percent_of_their_mean_size": 70.9}, "HSE06 against r²SCAN+rVV10": {"on_each_member's_sign": {"agree": 3, "disagree": 0}, "on_each_pair's_order": {"agree": 2, "disagree": 0, "too_close_to_tell": 1}, "mean_difference": 33.8, "mean_absolute_difference_as_percent_of_the_mean_size": 22.3, "mean_absolute_difference_in_changes_between_members_as_percent_of_their_mean_size": 33.9}, "r²SCAN against r²SCAN+rVV10": {"on_each_member's_sign": {"agree": 2, "disagree": 0}, "on_each_pair's_order": {"agree": 0, "disagree": 0, "too_close_to_tell": 1}, "mean_difference": 14.5, "mean_absolute_difference_as_percent_of_the_mean_size": 9.8, "mean_absolute_difference_in_changes_between_members_as_percent_of_their_mean_size": null}}}, {"quantity": "the barrier on the lowest free path found, in meV per formula unit", "methods_and_checks": ["DFT, from structures that the learned potential PET-MAD proposed. Each semilocal functional has its own relaxations, and any other method is a single point on those of r²SCAN+rVV10. A barrier is its top over the starting state, so it leaves out the larger climb from any lower structure on the way. On a free path the rows of atoms needn't reverse in step, so its barrier depends on the cell's size. The main method is r²SCAN+rVV10. The other methods have only the saddle that is highest in the main one. Barriers have no measured values. The nearest checks against measurements follow, for r²SCAN+rVV10. The steepest slope of a uniform reversal's energy against its polarisation, on the route where it's least, against the coercive fields along c of (111) HfO2 films with Ce, Y or Zr: 7.7 times as large on 5 values (mark 50%). This missed our marks. Films switch by nuclei and moving walls."], "members": [{"member": "n = 0 (Hf16Zr16O64)", "r²SCAN+rVV10": 56.8, "r²SCAN": 61.4, "PBEsol": 56.3, "LDA": 55.9}, {"member": "n = 1 (Zr15Hf14Al2CeO63)", "r²SCAN+rVV10": 26.6, "r²SCAN": 23.4, "PBEsol": 24.3, "LDA": 25.0, "HSE06": 19.3}, {"member": "n = 2 (Hf13Zr13Al4Ce2O62)", "note": "Not every route had a reversed state to search towards.", "r²SCAN+rVV10": 55.4, "r²SCAN": 54.7, "PBEsol": 54.9, "LDA": 56.8, "HSE06": 58.1}]}, {"quantity": "the polarisation that reverses by the tetragonal structure, in μC/cm²", "methods_and_checks": ["DFT, from structures that the learned potential PET-MAD proposed. Each semilocal functional has its own relaxations, and any other method is a single point on those of r²SCAN+rVV10. The nearest checks against measurements follow, for r²SCAN+rVV10. The polarisation by the tetragonal route, against spontaneous ones inferred from Y-doped HfO2 films: 12% off on 3 values (mark 20%). This met our marks. That polarisation, against √3 times the remanent one of (111) HfO2 films with Ce, Y or Zr: 2.1 times as large on 5 values (mark 20%); the changes are 46% off; 2 of 2 go the right way. This missed our marks. A remanent value counts only the part of a film that is polar and switches."], "members": [{"member": "n = 0 (Hf16Zr16O64)", "r²SCAN+rVV10": 53.8, "r²SCAN": 52.0, "PBEsol": 54.5, "LDA": 56.7}, {"member": "n = 1 (Zr15Hf14Al2CeO63)", "r²SCAN+rVV10": 45.6, "r²SCAN": 43.5, "PBEsol": 46.3, "LDA": 48.7}, {"member": "n = 2 (Hf13Zr13Al4Ce2O62)", "note": "No value, as the reversed state relaxed to a structure nearer to the tetragonal phase."}], "agreement": {"margin": 0.3, "all methods": {"on_each_member's_sign": {"agree": 2, "disagree": 0}, "on_each_pair's_order": {"agree": 1, "disagree": 0}}, "r²SCAN against r²SCAN+rVV10": {"on_each_member's_sign": {"agree": 2, "disagree": 0}, "on_each_pair's_order": {"agree": 1, "disagree": 0}, "mean_difference": -1.95, "mean_absolute_difference_as_percent_of_the_mean_size": 3.9, "mean_absolute_difference_in_changes_between_members_as_percent_of_their_mean_size": 3.7}, "PBEsol against r²SCAN+rVV10": {"on_each_member's_sign": {"agree": 2, "disagree": 0}, "on_each_pair's_order": {"agree": 1, "disagree": 0}, "mean_difference": 0.7, "mean_absolute_difference_as_percent_of_the_mean_size": 1.4, "mean_absolute_difference_in_changes_between_members_as_percent_of_their_mean_size": 0.0}, "LDA against r²SCAN+rVV10": {"on_each_member's_sign": {"agree": 2, "disagree": 0}, "on_each_pair's_order": {"agree": 1, "disagree": 0}, "mean_difference": 3.0, "mean_absolute_difference_as_percent_of_the_mean_size": 6.0, "mean_absolute_difference_in_changes_between_members_as_percent_of_their_mean_size": 2.4}}}, {"quantity": "the polarisation that reverses across the cation planes, in μC/cm²", "methods_and_checks": ["DFT, from structures that the learned potential PET-MAD proposed. Each semilocal functional has its own relaxations, and any other method is a single point on those of r²SCAN+rVV10. The nearest checks against measurements follow, for r²SCAN+rVV10. The polarisation by the tetragonal route, against spontaneous ones inferred from Y-doped HfO2 films: 12% off on 3 values (mark 20%). This met our marks. That polarisation, against √3 times the remanent one of (111) HfO2 films with Ce, Y or Zr: 2.1 times as large on 5 values (mark 20%); the changes are 46% off; 2 of 2 go the right way. This missed our marks. A remanent value counts only the part of a film that is polar and switches."], "members": [{"member": "n = 0 (Hf16Zr16O64)", "r²SCAN+rVV10": 67.3, "r²SCAN": 68.5, "PBEsol": 67.0, "LDA": 66.7}, {"member": "n = 1 (Zr15Hf14Al2CeO63)", "r²SCAN+rVV10": 74.3, "r²SCAN": 76.0, "PBEsol": 74.4, "LDA": 74.2}, {"member": "n = 2 (Hf13Zr13Al4Ce2O62)", "note": "Its own record lists a doubt. In r²SCAN, the reversed state of the route across the cation planes distorted past our own limits for counting it as that phase, or changed its variant.", "r²SCAN+rVV10": 83.9, "PBEsol": 83.9, "LDA": 84.9}], "agreement": {"margin": 0.3, "all methods": {"on_each_member's_sign": {"agree": 3, "disagree": 0}, "on_each_pair's_order": {"agree": 3, "disagree": 0}}, "PBEsol against r²SCAN+rVV10": {"on_each_member's_sign": {"agree": 3, "disagree": 0}, "on_each_pair's_order": {"agree": 3, "disagree": 0}, "mean_difference": -0.0667, "mean_absolute_difference_as_percent_of_the_mean_size": 0.2, "mean_absolute_difference_in_changes_between_members_as_percent_of_their_mean_size": 2.4}, "LDA against r²SCAN+rVV10": {"on_each_member's_sign": {"agree": 3, "disagree": 0}, "on_each_pair's_order": {"agree": 3, "disagree": 0}, "mean_difference": 0.1, "mean_absolute_difference_as_percent_of_the_mean_size": 0.8, "mean_absolute_difference_in_changes_between_members_as_percent_of_their_mean_size": 9.6}, "r²SCAN against r²SCAN+rVV10": {"on_each_member's_sign": {"agree": 2, "disagree": 0}, "on_each_pair's_order": {"agree": 1, "disagree": 0}, "mean_difference": 1.45, "mean_absolute_difference_as_percent_of_the_mean_size": 2.0, "mean_absolute_difference_in_changes_between_members_as_percent_of_their_mean_size": 7.1}}}]}